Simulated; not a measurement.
{"material": "Pt₃Si on GaN(000-1)", "family": "contacts to nitride semiconductors", "design": {"semiconductor": "GaN", "face": "(000-1)", "contact": "Pt3Si"}, "name": "Pt₃Si on GaN(000-1)", "semiconductor": "GaN", "semiconductor_face": "(000-1)", "contact": "Pt3Si", "contact_structure": "cementite type", "contact_space_group": "Pnma", "spin": "none, so any magnetic order is left out", "terminating_element": null, "segregated_element": null, "method": "Periodic cells of alternating semiconductor and contact, each with two interfaces and its own orientation of the contact, which takes the strain. The learned potential PET-MAD chose each cell's endings and arrangement. Our DFT code then relaxed all but the semiconductor's middle in r²SCAN (PAW, 480 eV). A barrier joins r²SCAN's Fermi level to the bulk's HSE06 band edges through the electrostatic potential in that middle, with spin–orbit coupling in the valence edge. It is the named face's, and the interface energy is the mean of that face's and the opposite one's. The interface energy is against the bulk semiconductor and the strained contact, whose strain energy is the learned potential's, at the chemical potentials given, which are in the middle of any range that is left free, and against the pure element for any added atoms. That with no reservoir has each cell at the potentials that favour it least, of those that the two crystals allow. A relaxation has settled once its forces are under 0.12 eV/Å and the next step promises under 0.03 eV, or once they are under 0.35 eV/Å and two steps have gained under 0.03 eV.", "check_against_measurements": {"summary": "This method failed its comparison with measurements on such contacts. Against published electron barriers of 13 contacts on GaN and AlN, it was 1.16 eV off (root mean square), though studies of n-type and p-type layers differ by more than that among themselves. Within one study, the difference between two contacts was 1.00 eV off, which is worse than the 0.42 eV of predicting none. AlGaN₂, BN, most compounds and interface energies are unchecked. That comparison came before the search was made to favour stoichiometric faces, and a rerun of most of its cases was still worse than predicting none. The calculated gaps of GaN and AlN are 3.15 and 5.61 eV, against a measured 3.43 (Liu et al., MRS Proceedings) and 6.02 (Physical Review B 82, 075208, 2010). So these values are this method's, and aren't known to be a real contact's.", "properties": {}}, "notes": ["on this polar face the barrier is rough, as the potential's slope in the semiconductor's middle is followed in a straight line to the face", "every interface is clean and at 0 K; the search lets the outer 3 to 4 Å of each crystal mix, which for a reactive metal can take up most or all of the contact, as that may be only 11 Å thick", "the search is short and can miss the lowest arrangement, and the barriers have no image lowering or band bending", "the k-mesh is shifted to leave out the zone's centre, so states at a band's very edge aren't sampled; a negative barrier means that the Fermi level lies in the band, and its size is rough", "VASP supplied the band edges' small steps from the k-mesh to the true extrema, and the spin–orbit shift", "in choosing the cells, any more or less N than a stoichiometric face has was priced at whichever end of the semiconductor's range of chemical potentials favours it least", "the search could add or remove outer atoms, so the element that meets the contact needn't be the one that usually ends this face"], "electron_barrier_eV": 1.36, "hole_barrier_eV": 1.79, "hse06_band_gap_eV": 3.15, "interface_energy_J_per_m2": 1.22, "interface_energy_with_no_reservoir_J_per_m2": 1.25, "values_are": "means over the cells", "cells_without_a_result": 0, "barrier_standard_error_eV": 0.19, "barrier_standard_error_is": "from the 0.27 eV by which such a contact's cells usually scatter", "chemical_potentials_against_the_elements_eV": {"Ga": -0.65, "N": -0.65, "Pt": -0.36, "Si": -1.07}, "cells": [{"contact_face": "(110)", "contact_strains_percent": [1.2, -0.3], "area_angstrom2": 52.8, "formula": "Ga54N54Pt41Si14", "electron_barrier_eV": 1.35, "hole_barrier_eV": 1.81, "interface_energy_J_per_m2": 1.26, "rough_electron_barrier_at_the_opposite_face_eV": 1.69, "k_mesh": [6, 4, 1], "largest_force_eV_per_angstrom": 0.111, "relaxation_settled": true, "thickest_mixed_layer_angstrom": 0.0, "contact_atoms": 55, "contact_atoms_over_3.6_angstrom_from_the_semiconductors": 40, "structure_from_the_learned_potential": {"lattice_angstrom": [[4.783, 2.761, 0.0], [-4.783, 8.284, 0.0], [-0.074, 4.507, 39.52]], "species": ["Pt", "Si", "Pt", "Pt", "Pt", "Pt", "Pt", "Si", "Si", "Pt", "Pt", "Pt", "Pt", "Si", "Pt", "Pt", "Ga", "Ga", "Ga", "Ga", "Ga", "Ga", "N", "N", "N", "N", "N", "N", "Ga", "Ga", "Ga", "Ga", "Ga", "Ga", "N", "N", "N", "N", "N", "N", "Ga", "Ga", "Ga", "Ga", "Ga", "Ga", "N", "N", "N", "N", "N", "N", "Ga", "Ga", "Ga", "Ga", "Ga", "Ga", "N", "N", "N", "N", "N", "N", "Ga", "Ga", "Ga", "Ga", "Ga", "Ga", "N", "N", "N", "N", "N", "N", "Ga", "Ga", "Ga", "Ga", "Ga", "Ga", "N", "N", "N", "N", "N", "N", "Ga", "Ga", "Ga", "Ga", "Ga", "Ga", "N", "N", "N", "N", "N", "N", "Ga", "Ga", "Ga", "Ga", "Ga", "Ga", "N", "N", "N", "N", "N", "N", "Ga", "Ga", "Ga", "Ga", "Ga", "Ga", "N", "N", "N", "N", "N", "N", "Si", "Si", "Pt", "Pt", "Pt", "Pt", "Pt", "Si", "Pt", "Pt", "Pt", "Pt", "Pt", "Pt", "Si", "Pt", "Si", "Pt", "Pt", "Pt", "Pt", "Si", "Pt", "Pt", "Si", "Pt", "Pt", "Pt", "Pt", "Si", "Pt", "Pt", "Si", "Pt", "Pt", "Pt", "Pt", "Si", "Pt"], "cartesian_positions_angstrom": [[1.336, 3.758, -15.893], [1.689, 6.133, -15.846], [-1.23, 10.263, -15.581], [-0.261, 7.441, -15.576], [-3.177, 6.948, -15.528], [-1.273, 4.811, -15.442], [-0.771, 2.005, -15.265], [1.466, 1.009, -15.083], [-1.614, 6.367, -13.516], [-1.602, 8.702, -13.234], [0.465, 5.298, -13.218], [-4.439, 8.011, -13.179], [1.151, 2.61, -13.186], [3.158, 3.771, -13.241], [1.119, 8.044, -13.155], [-1.665, 3.37, -13.06], [-1.594, 8.298, -10.764], [0.033, 5.508, -10.738], [1.575, 8.263, -10.729], [-4.758, 8.274, -10.715], [1.581, 2.739, -10.708], [-1.604, 2.787, -10.658], [-1.588, 6.433, -10.116], [3.189, 3.678, -10.075], [-0.004, 9.201, -10.044], [-3.181, 9.197, -10.033], [0.007, 3.68, -10.028], [1.582, 6.443, -10.003], [-1.593, 6.438, -8.136], [-0.002, 9.199, -8.1], [3.19, 3.676, -8.105], [-3.184, 9.198, -8.091], [0.003, 3.681, -8.081], [1.587, 6.443, -8.071], [-1.593, 8.27, -7.467], [-3.184, 5.528, -7.464], [3.189, 5.514, -7.458], [1.599, 2.758, -7.458], [-0.002, 11.041, -7.463], [-0.011, 5.521, -7.456], [1.598, 8.287, -5.511], [-1.592, 8.279, -5.513], [3.19, 5.519, -5.506], [-0.005, 5.524, -5.505], [-0.001, -0.002, -5.509], [1.597, 2.759, -5.506], [0.0, 9.202, -4.872], [-3.188, 9.2, -4.872], [1.593, 6.442, -4.873], [-1.596, 6.443, -4.866], [3.189, 3.68, -4.868], [0.001, 3.68, -4.87], [0.0, 9.204, -2.917], [-3.188, 9.204, -2.917], [1.594, 6.443, -2.917], [-1.594, 6.443, -2.917], [3.188, 3.682, -2.917], [0.0, 3.682, -2.917], [1.594, 8.284, -2.277], [-1.594, 8.284, -2.277], [3.188, 5.522, -2.277], [0.0, 5.522, -2.277], [0.0, 0.0, -2.277], [1.594, 2.761, -2.277], [1.594, 8.284, -0.32], [-1.594, 8.284, -0.32], [3.188, 5.522, -0.32], [0.0, 5.522, -0.32], [0.0, 0.0, -0.32], [1.594, 2.761, -0.32], [0.0, 9.204, 0.32], [-3.188, 9.204, 0.32], [1.594, 6.443, 0.32], [-1.594, 6.443, 0.32], [3.188, 3.682, 0.32], [0.0, 3.682, 0.32], [0.0, 9.204, 2.277], [-3.188, 9.204, 2.277], [1.594, 6.443, 2.277], [-1.594, 6.443, 2.277], [3.188, 3.682, 2.277], [0.0, 3.682, 2.277], [1.594, 8.284, 2.917], [-1.594, 8.284, 2.917], [3.188, 5.522, 2.917], [0.0, 5.522, 2.917], [0.0, 0.0, 2.917], [1.594, 2.761, 2.917], [1.593, 8.286, 4.862], [-1.593, 8.283, 4.861], [3.189, 5.531, 4.866], [0.003, 5.525, 4.869], [0.001, 0.005, 4.869], [1.6, 2.763, 4.864], [-0.003, 9.202, 5.509], [-3.179, 9.203, 5.508], [1.593, 6.452, 5.515], [-1.598, 6.443, 5.512], [3.189, 3.69, 5.502], [0.005, 3.683, 5.503], [-0.009, 9.205, 7.453], [-1.6, 6.433, 7.456], [3.183, 3.704, 7.453], [0.009, 3.674, 7.453], [-3.168, 9.207, 7.457], [1.598, 6.46, 7.468], [-4.777, 8.288, 8.051], [-0.002, 5.526, 8.08], [1.606, 2.758, 8.091], [-1.593, 2.782, 8.097], [-1.579, 8.254, 8.137], [1.574, 8.311, 8.136], [0.008, 0.079, 9.977], [0.044, 5.482, 10.016], [1.636, 2.756, 10.067], [-1.58, 2.813, 10.076], [-1.61, 8.204, 10.091], [1.516, 8.298, 10.093], [3.218, 3.733, 10.592], [-3.161, 9.176, 10.625], [1.562, 6.473, 10.633], [0.053, 3.676, 10.652], [-0.084, 9.299, 10.758], [-1.604, 6.307, 10.803], [-0.676, 9.688, 12.398], [-1.5, 5.568, 12.478], [3.45, 3.643, 12.694], [0.218, 3.961, 12.754], [1.772, 6.531, 12.73], [-3.04, 9.127, 12.742], [-0.661, 7.572, 13.424], [0.241, 1.815, 14.332], [0.164, 10.217, 14.53], [-2.381, 5.816, 14.778], [-1.618, 3.135, 14.964], [0.357, 5.396, 15.057], [2.143, 3.14, 14.953], [-2.252, 8.728, 15.404], [0.268, 7.831, 15.535], [-0.347, 1.087, 16.602], [2.019, 4.683, 16.794], [1.811, 7.079, 17.224], [-0.197, 9.376, 17.252], [-0.183, 3.827, 17.275], [-1.173, 6.654, 17.232], [-3.103, 8.029, 17.539], [2.101, 2.268, 17.712], [2.986, 4.985, 18.969], [-1.356, 4.823, 19.104], [-3.322, 6.175, 19.446], [0.509, 0.657, 19.408], [0.482, 6.255, 19.511], [-1.464, 8.437, 19.532], [3.128, 2.528, 19.853], [0.676, 3.442, 19.968], [-2.156, 4.105, 21.252], [0.261, 7.726, 21.418], [-0.011, 10.099, 21.684], [2.854, 4.036, 21.67], [-1.947, 6.894, 21.769], [1.862, 1.345, 21.759], [-0.096, 2.702, 22.117], [0.39, 5.236, 22.172]]}, "structure_relaxed_in_r2scan": {"lattice_angstrom": [[4.783, 2.761, 0.0], [-4.783, 8.284, 0.0], [-0.039, 4.403, 39.512]], "species": ["Pt", "Si", "Pt", "Pt", "Pt", "Pt", "Pt", "Si", "Si", "Pt", "Pt", "Pt", "Pt", "Si", "Pt", "Pt", "Ga", "Ga", "Ga", "Ga", "Ga", "Ga", "N", "N", "N", "N", "N", "N", "Ga", "Ga", "Ga", "Ga", "Ga", "Ga", "N", "N", "N", "N", "N", "N", "Ga", "Ga", "Ga", "Ga", "Ga", "Ga", "N", "N", "N", "N", "N", "N", "Ga", "Ga", "Ga", "Ga", "Ga", "Ga", "N", "N", "N", "N", "N", "N", "Ga", "Ga", "Ga", "Ga", "Ga", "Ga", "N", "N", "N", "N", "N", "N", "Ga", "Ga", "Ga", "Ga", "Ga", "Ga", "N", "N", "N", "N", "N", "N", "Ga", "Ga", "Ga", "Ga", "Ga", "Ga", "N", "N", "N", "N", "N", "N", "Ga", "Ga", "Ga", "Ga", "Ga", "Ga", "N", "N", "N", "N", "N", "N", "Ga", "Ga", "Ga", "Ga", "Ga", "Ga", "N", "N", "N", "N", "N", "N", "Si", "Si", "Pt", "Pt", "Pt", "Pt", "Pt", "Si", "Pt", "Pt", "Pt", "Pt", "Pt", "Pt", "Si", "Pt", "Si", "Pt", "Pt", "Pt", "Pt", "Si", "Pt", "Pt", "Si", "Pt", "Pt", "Pt", "Pt", "Si", "Pt", "Pt", "Si", "Pt", "Pt", "Pt", "Pt", "Si", "Pt"], "cartesian_positions_angstrom": [[1.4, 3.762, -15.903], [1.718, 6.14, -15.894], [-1.212, 10.262, -15.592], [-0.235, 7.437, -15.617], [-3.17, 6.931, -15.466], [-1.195, 4.79, -15.476], [-0.732, 2.018, -15.278], [1.478, 1.004, -15.12], [-1.603, 6.306, -13.575], [-1.582, 8.648, -13.292], [0.485, 5.307, -13.184], [-4.475, 8.04, -13.201], [1.146, 2.606, -13.189], [3.129, 3.805, -13.273], [1.106, 8.024, -13.146], [-1.611, 3.384, -13.05], [-1.599, 8.3, -10.783], [0.018, 5.502, -10.718], [1.562, 8.255, -10.722], [-4.769, 8.272, -10.726], [1.564, 2.742, -10.719], [-1.611, 2.788, -10.648], [-1.601, 6.436, -10.124], [3.181, 3.676, -10.081], [-0.014, 9.199, -10.043], [-3.186, 9.195, -10.044], [-0.001, 3.681, -10.009], [1.571, 6.438, -9.993], [-1.6, 6.441, -8.141], [-0.009, 9.199, -8.101], [3.184, 3.674, -8.112], [-3.189, 9.196, -8.101], [-0.002, 3.68, -8.07], [1.582, 6.441, -8.064], [-1.598, 8.27, -7.464], [-3.188, 5.53, -7.46], [3.182, 5.51, -7.451], [1.596, 2.755, -7.455], [-0.007, 11.042, -7.462], [-0.02, 5.524, -7.448], [1.594, 8.288, -5.51], [-1.597, 8.277, -5.513], [3.185, 5.516, -5.502], [-0.01, 5.523, -5.502], [-0.004, -0.002, -5.511], [1.595, 2.757, -5.505], [-0.004, 9.202, -4.87], [-3.19, 9.2, -4.869], [1.591, 6.443, -4.87], [-1.599, 6.443, -4.862], [3.187, 3.678, -4.864], [-0.001, 3.679, -4.867], [0.0, 9.204, -2.917], [-3.188, 9.204, -2.917], [1.594, 6.443, -2.917], [-1.594, 6.443, -2.917], [3.188, 3.682, -2.917], [0.0, 3.682, -2.917], [1.594, 8.284, -2.277], [-1.594, 8.284, -2.277], [3.188, 5.522, -2.277], [0.0, 5.522, -2.277], [0.0, 0.0, -2.277], [1.594, 2.761, -2.277], [1.594, 8.284, -0.32], [-1.594, 8.284, -0.32], [3.188, 5.522, -0.32], [0.0, 5.522, -0.32], [0.0, 0.0, -0.32], [1.594, 2.761, -0.32], [0.0, 9.204, 0.32], [-3.188, 9.204, 0.32], [1.594, 6.443, 0.32], [-1.594, 6.443, 0.32], [3.188, 3.682, 0.32], [0.0, 3.682, 0.32], [0.0, 9.204, 2.277], [-3.188, 9.204, 2.277], [1.594, 6.443, 2.277], [-1.594, 6.443, 2.277], [3.188, 3.682, 2.277], [0.0, 3.682, 2.277], [1.594, 8.284, 2.917], [-1.594, 8.284, 2.917], [3.188, 5.522, 2.917], [0.0, 5.522, 2.917], [0.0, 0.0, 2.917], [1.594, 2.761, 2.917], [1.59, 8.284, 4.865], [-1.596, 8.28, 4.863], [3.186, 5.529, 4.87], [0.001, 5.524, 4.872], [-0.001, 0.004, 4.873], [1.597, 2.763, 4.869], [-0.006, 9.201, 5.503], [-3.18, 9.203, 5.506], [1.592, 6.452, 5.516], [-1.6, 6.44, 5.511], [3.187, 3.691, 5.503], [0.002, 3.683, 5.503], [-0.013, 9.202, 7.449], [-1.604, 6.429, 7.46], [3.176, 3.704, 7.458], [0.004, 3.675, 7.457], [-3.172, 9.206, 7.459], [1.594, 6.459, 7.474], [-4.783, 8.285, 8.04], [-0.005, 5.525, 8.085], [1.598, 2.758, 8.091], [-1.597, 2.784, 8.102], [-1.584, 8.252, 8.128], [1.567, 8.309, 8.135], [-0.007, 0.075, 9.967], [0.033, 5.475, 10.028], [1.62, 2.757, 10.076], [-1.587, 2.814, 10.092], [-1.622, 8.196, 10.083], [1.505, 8.294, 10.095], [3.206, 3.731, 10.58], [-3.175, 9.172, 10.6], [1.554, 6.47, 10.646], [0.046, 3.675, 10.674], [-0.103, 9.298, 10.748], [-1.618, 6.3, 10.788], [-0.693, 9.686, 12.39], [-1.514, 5.604, 12.49], [3.51, 3.646, 12.669], [0.254, 4.041, 12.778], [1.714, 6.6, 12.74], [-3.066, 9.096, 12.712], [-0.741, 7.62, 13.475], [0.293, 1.803, 14.351], [0.117, 10.21, 14.546], [-2.382, 5.82, 14.811], [-1.58, 3.139, 14.931], [0.357, 5.481, 15.1], [2.162, 3.197, 14.925], [-2.325, 8.81, 15.446], [0.239, 7.892, 15.564], [-0.356, 1.095, 16.608], [2.025, 4.722, 16.773], [1.817, 7.105, 17.203], [-0.233, 9.405, 17.284], [-0.189, 3.847, 17.256], [-1.179, 6.679, 17.284], [-3.109, 8.047, 17.557], [2.071, 2.317, 17.736], [3.021, 4.951, 18.947], [-1.334, 4.807, 19.106], [-3.289, 6.173, 19.402], [0.539, 0.665, 19.432], [0.517, 6.244, 19.492], [-1.446, 8.446, 19.571], [3.144, 2.523, 19.854], [0.679, 3.455, 19.956], [-2.137, 4.006, 21.22], [0.326, 7.681, 21.418], [0.051, 10.049, 21.628], [2.851, 3.978, 21.684], [-1.887, 6.818, 21.735], [1.899, 1.3, 21.799], [-0.062, 2.636, 22.087], [0.391, 5.161, 22.146]]}}, {"contact_face": "(011)", "contact_strains_percent": [1.9, -2.4], "area_angstrom2": 52.8, "formula": "Ga54N54Pt42Si14", "electron_barrier_eV": 1.37, "hole_barrier_eV": 1.78, "interface_energy_J_per_m2": 1.19, "rough_electron_barrier_at_the_opposite_face_eV": 1.59, "k_mesh": [6, 4, 1], "largest_force_eV_per_angstrom": 0.077, "relaxation_settled": true, "thickest_mixed_layer_angstrom": 0.0, "contact_atoms": 56, "contact_atoms_over_3.6_angstrom_from_the_semiconductors": 40, "structure_from_the_learned_potential": {"lattice_angstrom": [[4.783, 2.761, 0.0], [-4.783, 8.284, 0.0], [-0.008, -1.233, 39.602]], "species": ["Pt", "Pt", "Pt", "Pt", "Pt", "Pt", "Si", "Si", "Si", "Si", "Pt", "Pt", "Pt", "Pt", "Pt", "Pt", "Ga", "Ga", "Ga", "Ga", "Ga", "Ga", "N", "N", "N", "N", "N", "N", "Ga", "Ga", "Ga", "Ga", "Ga", "Ga", "N", "N", "N", "N", "N", "N", "Ga", "Ga", "Ga", "Ga", "Ga", "Ga", "N", "N", "N", "N", "N", "N", "Ga", "Ga", "Ga", "Ga", "Ga", "Ga", "N", "N", "N", "N", "N", "N", "Ga", "Ga", "Ga", "Ga", "Ga", "Ga", "N", "N", "N", "N", "N", "N", "Ga", "Ga", "Ga", "Ga", "Ga", "Ga", "N", "N", "N", "N", "N", "N", "Ga", "Ga", "Ga", "Ga", "Ga", "Ga", "N", "N", "N", "N", "N", "N", "Ga", "Ga", "Ga", "Ga", "Ga", "Ga", "N", "N", "N", "N", "N", "N", "Ga", "Ga", "Ga", "Ga", "Ga", "Ga", "N", "N", "N", "N", "N", "N", "Si", "Si", "Pt", "Pt", "Pt", "Pt", "Pt", "Pt", "Pt", "Pt", "Si", "Si", "Pt", "Pt", "Pt", "Pt", "Pt", "Pt", "Pt", "Pt", "Si", "Si", "Pt", "Pt", "Pt", "Pt", "Si", "Si", "Pt", "Pt", "Pt", "Pt", "Pt", "Pt", "Pt", "Pt", "Si", "Si", "Pt", "Pt"], "cartesian_positions_angstrom": [[-0.606, 2.387, -15.974], [-2.301, 6.955, -15.948], [0.387, 7.872, -15.521], [2.033, 3.309, -15.49], [-0.369, 5.071, -15.347], [-4.75, 8.064, -15.324], [-2.392, 3.912, -15.162], [-2.748, 9.26, -15.146], [0.319, 9.265, -13.494], [0.861, 4.092, -13.492], [2.937, 5.29, -13.237], [-1.749, 8.122, -13.226], [0.753, 1.787, -13.11], [-2.395, 5.493, -13.142], [0.321, 6.338, -13.013], [3.449, 2.601, -12.929], [1.603, 2.705, -10.751], [3.172, 5.526, -10.734], [-1.599, 8.274, -10.719], [-3.156, 5.505, -10.709], [4.737, 2.776, -10.732], [0.012, 5.555, -10.673], [0.008, 3.681, -10.109], [0.013, 9.196, -10.089], [-3.21, 9.166, -10.055], [3.154, 3.69, -10.031], [-1.589, 6.445, -10.017], [1.615, 6.449, -10.008], [0.003, 3.678, -8.123], [0.004, 9.2, -8.116], [-3.195, 9.192, -8.097], [3.179, 3.68, -8.082], [-1.593, 6.443, -8.073], [1.604, 6.444, -8.068], [1.585, 2.752, -7.469], [4.777, 2.752, -7.466], [0.004, 5.512, -7.462], [-1.592, 8.288, -7.464], [-1.583, 2.76, -7.458], [-3.192, 5.525, -7.452], [1.592, 8.286, -5.5], [-1.592, 8.287, -5.508], [3.194, 5.522, -5.504], [0.002, 5.518, -5.506], [-0.001, -0.003, -5.51], [1.591, 2.759, -5.511], [-0.001, 9.205, -4.868], [-3.19, 9.202, -4.874], [1.595, 6.441, -4.873], [-1.593, 6.443, -4.873], [3.186, 3.678, -4.875], [0.002, 3.68, -4.868], [0.0, 9.204, -2.917], [-3.188, 9.204, -2.917], [1.594, 6.443, -2.917], [-1.594, 6.443, -2.917], [3.188, 3.682, -2.917], [0.0, 3.682, -2.917], [1.594, 8.284, -2.277], [-1.594, 8.284, -2.277], [3.188, 5.522, -2.277], [0.0, 5.522, -2.277], [0.0, 0.0, -2.277], [1.594, 2.761, -2.277], [1.594, 8.284, -0.32], [-1.594, 8.284, -0.32], [3.188, 5.522, -0.32], [0.0, 5.522, -0.32], [0.0, 0.0, -0.32], [1.594, 2.761, -0.32], [0.0, 9.204, 0.32], [-3.188, 9.204, 0.32], [1.594, 6.443, 0.32], [-1.594, 6.443, 0.32], [3.188, 3.682, 0.32], [0.0, 3.682, 0.32], [0.0, 9.204, 2.277], [-3.188, 9.204, 2.277], [1.594, 6.443, 2.277], [-1.594, 6.443, 2.277], [3.188, 3.682, 2.277], [0.0, 3.682, 2.277], [1.594, 8.284, 2.917], [-1.594, 8.284, 2.917], [3.188, 5.522, 2.917], [0.0, 5.522, 2.917], [0.0, 0.0, 2.917], [1.594, 2.761, 2.917], [1.6, 8.287, 4.875], [-1.594, 8.284, 4.867], [3.188, 5.527, 4.868], [0.003, 5.529, 4.864], [-0.003, 0.001, 4.86], [1.592, 2.764, 4.872], [-0.001, 9.207, 5.502], [-3.194, 9.2, 5.501], [1.593, 6.444, 5.514], [-1.585, 6.447, 5.517], [3.19, 3.685, 5.505], [-0.004, 3.692, 5.507], [-0.006, 9.213, 7.45], [-0.007, 3.704, 7.457], [-3.209, 9.189, 7.449], [3.195, 3.687, 7.456], [1.594, 6.44, 7.47], [-1.568, 6.452, 7.473], [1.585, 2.758, 8.04], [-3.182, 5.537, 8.057], [-1.586, 2.768, 8.1], [-1.601, 8.304, 8.098], [-0.016, 11.032, 8.126], [0.013, 5.522, 8.167], [1.598, 2.716, 9.956], [-3.12, 5.539, 9.985], [-1.596, 2.76, 10.059], [-1.64, 8.313, 10.054], [-0.045, 11.025, 10.112], [0.052, 5.555, 10.172], [3.119, 3.676, 10.625], [1.523, 0.922, 10.654], [-1.57, 6.49, 10.637], [1.668, 6.514, 10.679], [0.041, 9.144, 10.721], [0.031, 3.627, 10.733], [0.124, 8.588, 12.412], [0.442, 3.268, 12.426], [-1.727, 7.026, 12.686], [2.728, 4.068, 12.687], [0.808, 0.972, 12.746], [1.949, 7.138, 12.76], [0.212, 5.337, 13.461], [-1.547, 9.823, 13.456], [-3.812, 6.857, 14.507], [-0.861, 3.042, 14.517], [3.968, 3.238, 14.879], [-1.624, 5.531, 14.898], [1.795, 4.094, 15.288], [-1.277, 7.842, 15.289], [1.253, 1.362, 15.469], [1.356, 6.948, 15.479], [-0.519, 10.127, 16.869], [-0.556, 4.584, 16.877], [-0.931, 1.831, 17.337], [-2.736, 6.313, 17.343], [1.609, 5.438, 17.363], [-2.346, 8.679, 17.36], [-0.104, 7.312, 17.815], [1.668, 2.803, 17.807], [-3.959, 8.469, 19.094], [-2.184, 3.975, 19.09], [0.883, 8.606, 19.551], [0.063, 2.606, 19.549], [-1.355, 9.469, 19.587], [0.432, 4.978, 19.586], [2.995, 3.94, 19.986], [-1.737, 6.731, 20.003], [1.164, 7.144, 21.46], [1.181, 1.635, 21.468], [-4.044, 7.154, 21.646], [-1.012, 3.385, 21.629], [3.337, 2.534, 21.879], [-0.699, 5.726, 21.894], [1.586, 4.474, 22.377], [-1.512, 8.222, 22.39]]}, "structure_relaxed_in_r2scan": {"lattice_angstrom": [[4.783, 2.761, 0.0], [-4.783, 8.284, 0.0], [-0.03, -1.222, 39.602]], "species": ["Pt", "Pt", "Pt", "Pt", "Pt", "Pt", "Si", "Si", "Si", "Si", "Pt", "Pt", "Pt", "Pt", "Pt", "Pt", "Ga", "Ga", "Ga", "Ga", "Ga", "Ga", "N", "N", "N", "N", "N", "N", "Ga", "Ga", "Ga", "Ga", "Ga", "Ga", "N", "N", "N", "N", "N", "N", "Ga", "Ga", "Ga", "Ga", "Ga", "Ga", "N", "N", "N", "N", "N", "N", "Ga", "Ga", "Ga", "Ga", "Ga", "Ga", "N", "N", "N", "N", "N", "N", "Ga", "Ga", "Ga", "Ga", "Ga", "Ga", "N", "N", "N", "N", "N", "N", "Ga", "Ga", "Ga", "Ga", "Ga", "Ga", "N", "N", "N", "N", "N", "N", "Ga", "Ga", "Ga", "Ga", "Ga", "Ga", "N", "N", "N", "N", "N", "N", "Ga", "Ga", "Ga", "Ga", "Ga", "Ga", "N", "N", "N", "N", "N", "N", "Ga", "Ga", "Ga", "Ga", "Ga", "Ga", "N", "N", "N", "N", "N", "N", "Si", "Si", "Pt", "Pt", "Pt", "Pt", "Pt", "Pt", "Pt", "Pt", "Si", "Si", "Pt", "Pt", "Pt", "Pt", "Pt", "Pt", "Pt", "Pt", "Si", "Si", "Pt", "Pt", "Pt", "Pt", "Si", "Si", "Pt", "Pt", "Pt", "Pt", "Pt", "Pt", "Pt", "Pt", "Si", "Si", "Pt", "Pt"], "cartesian_positions_angstrom": [[-0.611, 2.428, -16.032], [-2.313, 6.988, -16.013], [0.412, 7.881, -15.532], [2.032, 3.304, -15.506], [-0.415, 5.094, -15.366], [-4.726, 8.131, -15.34], [-2.403, 3.884, -15.147], [-2.692, 9.266, -15.142], [0.324, 9.288, -13.547], [0.871, 4.117, -13.546], [2.943, 5.273, -13.242], [-1.71, 8.119, -13.244], [0.757, 1.841, -13.129], [-2.412, 5.532, -13.167], [0.329, 6.329, -13.024], [3.488, 2.602, -12.936], [1.586, 2.696, -10.764], [3.171, 5.515, -10.739], [-1.603, 8.261, -10.731], [-3.143, 5.512, -10.726], [4.723, 2.771, -10.721], [0.009, 5.562, -10.679], [0.004, 3.686, -10.109], [0.012, 9.19, -10.096], [-3.212, 9.16, -10.056], [3.137, 3.682, -10.026], [-1.587, 6.446, -9.996], [1.62, 6.455, -10.014], [0.001, 3.679, -8.13], [0.004, 9.196, -8.124], [-3.197, 9.19, -8.102], [3.171, 3.676, -8.085], [-1.593, 6.441, -8.07], [1.603, 6.446, -8.077], [1.579, 2.749, -7.463], [4.773, 2.749, -7.465], [0.006, 5.512, -7.454], [-1.592, 8.289, -7.458], [-1.584, 2.76, -7.456], [-3.195, 5.525, -7.444], [1.59, 8.284, -5.5], [-1.594, 8.286, -5.508], [3.193, 5.521, -5.506], [0.002, 5.516, -5.506], [-0.003, -0.006, -5.512], [1.588, 2.756, -5.511], [-0.002, 9.204, -4.862], [-3.192, 9.201, -4.869], [1.596, 6.441, -4.867], [-1.592, 6.443, -4.869], [3.185, 3.678, -4.872], [0.001, 3.679, -4.863], [0.0, 9.204, -2.917], [-3.188, 9.204, -2.917], [1.594, 6.443, -2.917], [-1.594, 6.443, -2.917], [3.188, 3.682, -2.917], [0.0, 3.682, -2.917], [1.594, 8.284, -2.277], [-1.594, 8.284, -2.277], [3.188, 5.522, -2.277], [0.0, 5.522, -2.277], [0.0, 0.0, -2.277], [1.594, 2.761, -2.277], [1.594, 8.284, -0.32], [-1.594, 8.284, -0.32], [3.188, 5.522, -0.32], [0.0, 5.522, -0.32], [0.0, 0.0, -0.32], [1.594, 2.761, -0.32], [0.0, 9.204, 0.32], [-3.188, 9.204, 0.32], [1.594, 6.443, 0.32], [-1.594, 6.443, 0.32], [3.188, 3.682, 0.32], [0.0, 3.682, 0.32], [0.0, 9.204, 2.277], [-3.188, 9.204, 2.277], [1.594, 6.443, 2.277], [-1.594, 6.443, 2.277], [3.188, 3.682, 2.277], [0.0, 3.682, 2.277], [1.594, 8.284, 2.917], [-1.594, 8.284, 2.917], [3.188, 5.522, 2.917], [0.0, 5.522, 2.917], [0.0, 0.0, 2.917], [1.594, 2.761, 2.917], [1.598, 8.286, 4.876], [-1.595, 8.284, 4.869], [3.187, 5.527, 4.871], [0.002, 5.528, 4.866], [-0.004, 0.0, 4.862], [1.591, 2.764, 4.873], [-0.001, 9.207, 5.501], [-3.195, 9.201, 5.5], [1.592, 6.443, 5.514], [-1.585, 6.446, 5.516], [3.19, 3.685, 5.503], [-0.003, 3.692, 5.507], [-0.007, 9.213, 7.451], [-0.007, 3.704, 7.461], [-3.21, 9.19, 7.45], [3.191, 3.686, 7.454], [1.592, 6.441, 7.472], [-1.569, 6.451, 7.474], [1.585, 2.757, 8.044], [-3.182, 5.538, 8.06], [-1.588, 2.768, 8.095], [-1.602, 8.303, 8.093], [-0.02, 11.034, 8.121], [0.011, 5.524, 8.166], [1.602, 2.708, 9.968], [-3.12, 5.532, 9.993], [-1.602, 2.754, 10.056], [-1.647, 8.305, 10.049], [-0.046, 11.033, 10.106], [0.049, 5.56, 10.178], [3.116, 3.676, 10.637], [1.524, 0.913, 10.66], [-1.576, 6.488, 10.652], [1.668, 6.506, 10.681], [0.034, 9.148, 10.698], [0.026, 3.626, 10.714], [0.098, 8.647, 12.4], [0.403, 3.308, 12.417], [-1.698, 7.052, 12.697], [2.694, 4.058, 12.69], [0.769, 1.007, 12.762], [1.922, 7.205, 12.764], [0.246, 5.356, 13.486], [-1.577, 9.816, 13.486], [-3.805, 6.787, 14.507], [-0.809, 3.004, 14.512], [3.977, 3.26, 14.857], [-1.638, 5.536, 14.869], [1.78, 4.047, 15.307], [-1.226, 7.836, 15.309], [1.277, 1.298, 15.511], [1.404, 6.897, 15.518], [-0.493, 10.139, 16.863], [-0.577, 4.568, 16.868], [-0.934, 1.83, 17.348], [-2.728, 6.317, 17.353], [1.598, 5.376, 17.384], [-2.282, 8.66, 17.383], [-0.077, 7.29, 17.829], [1.681, 2.773, 17.822], [-3.943, 8.509, 19.081], [-2.226, 3.982, 19.079], [0.899, 8.64, 19.529], [0.027, 2.61, 19.525], [-1.33, 9.47, 19.596], [0.42, 4.959, 19.591], [2.987, 3.92, 19.999], [-1.717, 6.727, 20.01], [1.143, 7.165, 21.441], [1.176, 1.664, 21.445], [-4.014, 7.18, 21.623], [-1.045, 3.372, 21.608], [3.351, 2.5, 21.893], [-0.675, 5.699, 21.903], [1.556, 4.486, 22.364], [-1.498, 8.256, 22.374]]}}], "notes_on_the_results": {"notes": ["the search could add or remove atoms at the chemical potentials given, as if from a reservoir, and the interface energy includes what that gained; had the two crystals been their only source, with pure elements left over, the same cells would give 1.25 J/m², or less if those elements reacted in turn"]}, "run_times": ["structure search with the learned potential PET-MAD, 2 runs (163 to 164 atoms): 497 to 781 s each on 16 vCPUs (AMD EPYC, Intel Xeon).", "r²SCAN relaxation in our DFT code, 2 runs (163 to 164 atoms): 164 to 242 s each on 16 vCPUs (AMD EPYC, Intel Xeon).", "r²SCAN single point in our DFT code (163 atoms): 1,929 s on 16 vCPUs (AMD EPYC).", "r²SCAN single point in our DFT code (164 atoms): 388 s on 16 vCPUs (AMD EPYC)."]}